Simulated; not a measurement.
{"step": "CH2CHCCH2O* + O* → CHCHCCH2O* + OH*", "face": "Ru(10-15)", "about": "Part of a network of reactions for the thermal atomic layer deposition of Ru on itself. The slab was cut from the crystal at rev-vdW-DF2's lattice (a = 2.711, c = 4.276 Å), and is 7.2 Å thick, with its lowest 50% of atoms held. It has narrow (0001) terraces, between steps of both close-packed sorts. In rev-vdW-DF2's tests of this slab with Cl, CO and an adatom, a finer k-mesh than the energies' moved an energy of adsorption by up to 0.01 eV (0.6%), a wider cell (where the site was the same) by 0.01 eV (0.6%), and more held layers by 0.13 eV (7.0%), where the percentages are of those energies' mean size.", "method": "Plane-wave PAW DFT in our DFT code. rev-vdW-DF2 made the structures and vibrations, from starts that learned potentials proposed, and r²SCAN+rVV10, optB88-vdW and RPBE are single points on those structures. optB88-vdW is close kin to rev-vdW-DF2, so their agreement shows little, and RPBE has no dispersion, so it binds large fragments too weakly. A star marks what is adsorbed. Each fragment is alone in its cell on a clean face, where a film that grows is crowded and rough. Energies are electronic, with no zero-point energy unless they say so. The slab is Ru80, with its lowest 40 atoms held, in a cell of 1.35 nm² by 22.5 Å, with a dipole correction. Its k-mesh is 2×2 shifted for structures and 3×3 for energies, which are extrapolated from a Gaussian smearing of 0.2 eV. Each energy had a search for lower electronic states. rev-vdW-DF2's also tested for a magnet, and the other methods have spin only where it found one. Wavenumbers are with the slab held still, so by the reduced mass the stretch of a bond to one of its atoms is too low, by up to about half where that atom is much the lighter. Reactants and products are each at their lowest found, and apart, from runs that aren't among those timed here. Atoms count as bonded within 1.22 times the sum of their covalent radii plus 0.1 Å, and hollows of different stacking aren't told apart.", "search": "The learned potential PET-MAD began 18 scans and 40 guesses with the bonds half made, and refined the lowest, which it also tried at 24 other places. Another learned potential climbed from 32 copies of the lowest tops. DFT tried 3 of the lowest paths, and a lower one may exist. Moves between sites and conformers are taken to be faster than the step. One calculator jumped between all these structures, which is the likely cause of any warning on its trajectory's energy.", "known_errors": ["Against 15 barriers of small molecules on Ru, Rh, Ir and NiAl, derived from measurements (three are those of functionals that match molecular beams, one of them RPBE), the mean absolute error was 0.41 eV (46% of the mean size) in rev-vdW-DF2, 0.50 (55%) in r²SCAN+rVV10, 0.35 (39%) in optB88-vdW and 0.16 (18%) in RPBE. On average rev-vdW-DF2 put the 7 from the gas 0.56 eV (77%) too low, the 5 splittings on the surface 0.29 eV (31%) too low and the 3 recombinations 0.28 eV (22%) too high. In rev-vdW-DF2, 29 differences between them of over 0.2 eV (0.87 on average) were 58% off, and 86% had the right sign. So rev-vdW-DF2 missed our pass mark (0.2 eV and 25%, with differences under 50% off and 85% right in sign). RPBE met it. Trends between faces are barely tested. No measured case had a halogen, a precursor or a large ligand, or was on Mo or a silicide.", "A random 162 steps were searched again on PET-MAD alone, about three times as hard and from another seed. In rev-vdW-DF2 its top was over 0.1 eV lower (about 14% of a typical barrier) in 24, and that much higher in 11. Only 10 of the lower ones were converged saddles that lead to the products, and those were at most 0.5 eV lower.", "As a test of the program alone, VASP made r²SCAN+rVV10 single points on the same structures for 1099 steps of smaller fragments without spin. Its barriers differed from our DFT code's by a mean 0.004 eV (0.6% of their mean size), and by at most 0.03."], "outcome": "The top is a saddle that was converged on DFT's forces, with a negative curvature along its mode. DFT relaxations from its two sides gave the structures before and after it. Those could stop at 0.05 eV/Å, so either may be a shelf and no true minimum.", "top_above_the_reactants_eV": {"rev-vdW-DF2": 1.41, "r²SCAN+rVV10": 1.5, "optB88-vdW": 1.49, "RPBE": 1.67, "range": "0.26 eV, 17% of their mean size (0.09 eV without RPBE)"}, "reaction_energy_eV": {"rev-vdW-DF2": 0.0, "r²SCAN+rVV10": 0.0, "optB88-vdW": 0.03, "RPBE": 0.05, "range": "0.05 eV, of values near zero (0.03 eV without RPBE)", "signs": "too near zero to tell"}, "rates": {"about": "By transition-state theory, at kT/h over the highest in free energy of the top and the two sides, with no tunnelling, diffusion or count of equivalent paths. Where two fragments meet, a constant is per site, and is to be multiplied by both coverages. The adsorbate's atoms vibrate harmonically on a rigid slab, with imaginary modes and those under 50 cm⁻¹ raised to that, which understates the entropy of what is loosely bound.", "°C": [200, 300, 400], "forward": {"rev-vdW-DF2_zero_point_change_to_the_top_eV": -0.16, "rev-vdW-DF2_prefactor_over_the_top_at_300_°C_per_s": "4.5e+12", "log10_rate_constant_per_s": {"rev-vdW-DF2": [-0.7, 1.7, 3.4], "r²SCAN+rVV10": [-1.6, 0.9, 2.7], "optB88-vdW": [-1.6, 0.9, 2.7], "RPBE": [-3.5, -0.6, 1.4], "range": [2.8, 2.3, 2.0], "range_without_RPBE": [0.9, 0.8, 0.7]}}, "backward": {"rev-vdW-DF2_zero_point_change_to_the_top_eV": -0.16, "rev-vdW-DF2_prefactor_over_the_top_at_300_°C_per_s": "2.4e+12", "log10_rate_constant_per_s": {"rev-vdW-DF2": [-1.0, 1.4, 3.0], "r²SCAN+rVV10": [-1.9, 0.6, 2.4], "optB88-vdW": [-1.6, 0.9, 2.6], "RPBE": [-3.2, -0.5, 1.4], "range": [2.2, 1.9, 1.6], "range_without_RPBE": [0.9, 0.8, 0.6]}}}, "in_rev-vdW-DF2": {"apart": {"CH2CHCCH2O*": "C to 1 Ru (×2); C to 2 Ru; O to 2 Ru", "O*": "O to 2 Ru", "CHCHCCH2O*": "C to 2 Ru (×2); C to 1 Ru; O to 2 Ru", "OH*": "O to 2 Ru"}, "along_the_path": {"before": {"eV_against_the_top_on_the_structures_mesh": -0.84, "parting_C1–H2_Å": 1.1, "forming_H2–O11_Å": 2.46, "bonded": "C to 1 Ru (×2); C to 2 Ru; O to 2 Ru; O to 3 Ru"}, "top": {"eV_against_the_top_on_the_structures_mesh": 0.0, "parting_C1–H2_Å": 1.37, "forming_H2–O11_Å": 1.27, "bonded": "C to 2 Ru (×2); C to 1 Ru; O to 2 Ru; O to 3 Ru"}, "after": {"eV_against_the_top_on_the_structures_mesh": -0.68, "parting_C1–H2_Å": 3.04, "forming_H2–O11_Å": 0.98, "bonded": "C to 2 Ru (×2); C to 1 Ru; O to 2 Ru; O to 3 Ru"}}, "at_the_top": {"bonds_to_the_slab_Å": {"C1–Ru(s)": [2.12, 2.26], "C4–Ru(s)": [2.43], "C6–Ru(s)": [2.08, 2.12], "O10–Ru(s)": [2.05, 2.15], "O11–Ru(s)": [2.08, 2.09, 2.32]}, "own_bonds_Å": {"C1–H2": 1.37, "C1–C4": 1.46, "C4–C6": 1.43, "C6–C7": 1.51, "C7–O10": 1.44}, "bader_charge_e": -1.78, "bader_charges_e": {"C1": -0.45, "C4": -0.1, "C6": -0.3, "C7": 0.48, "O10": -0.98, "O11": -0.94}, "work_function_eV": {"clean": 4.87, "with_it": 4.63}, "d_band_centre_of_the_bonded_atoms_when_clean_eV": -1.44, "largest_move_of_a_slab_atom_Å": 0.11, "wavenumbers_cm-1": "1403i 157 190 217 267 286 316 346 382 400 452 478 490 547 610 639 822 907 926 973 1031 1052 1096 1160 1198 1214 1285 1357 1392 2762 2870 2885 2964", "structure_Å": "C1 0.00 0.00 0.82; H2 -1.33 -0.31 0.85; H3 0.25 -0.79 1.56; C4 0.13 1.37 1.31; H5 0.41 1.50 2.37; C6 -0.36 2.51 0.62; C7 -0.79 3.74 1.39; H8 -1.89 3.70 1.58; H9 -0.28 3.79 2.38; O10 -0.54 4.97 0.70; O11 -2.58 -0.55 0.85; Ru(s) -0.42 -0.32 -1.38; Ru(s) 1.88 -0.05 -0.16; Ru(s) 1.62 2.62 -0.15; Ru(s) -0.73 2.39 -1.42; Ru(s) -1.05 5.09 -1.39; Ru(s) 1.29 5.32 -0.16; Ru(s) -2.81 0.78 -0.76; Ru(s) -2.48 -1.90 -0.74; Ru(s) -4.73 -0.78 0.00"}}, "run_times": ["a search for a fragment's poses with the learned potential PET-MAD (90 atoms): 708 s on 16 vCPUs (AMD EPYC).", "a search for a step's saddles with the learned potential PET-MAD (91 atoms): 542 s on 16 vCPUs (AMD EPYC).", "rev-vdW-DF2 search for a saddle and its ends in our DFT code, with the learned potential PET-MAD choosing the steps, 2 runs (91 atoms): 743 to 2,561 s each on 16 vCPUs (AMD EPYC).", "rev-vdW-DF2 relaxation of a slab in our DFT code (80 atoms): 45 s on 16 vCPUs (AMD EPYC).", "rev-vdW-DF2 single point on a slab in our DFT code, with a search for lower electronic states, 3 runs (80 to 91 atoms): 29 to 473 s each on 16 vCPUs (AMD EPYC).", "r²SCAN+rVV10 single point on a slab in our DFT code, with a search for lower electronic states, 2 runs (80 to 91 atoms): 156 to 546 s each on 16 vCPUs (AMD EPYC, Intel Xeon).", "optB88-vdW single point on a slab in our DFT code, with a search for lower electronic states, 2 runs (80 to 91 atoms): 54 to 64 s each on 16 vCPUs (AMD EPYC).", "RPBE single point on a slab in our DFT code, with a search for lower electronic states, 2 runs (80 to 91 atoms): 37 to 163 s each on 16 vCPUs (AMD EPYC, Intel Xeon).", "searches for saddles and their ends with a learned potential, and not DFT (91 atoms): 21 s on one shared H100.", "rev-vdW-DF2 force constants of an adsorbate by finite differences in our DFT code, 2 runs (91 atoms): 1,424 to 2,892 s each on 16 vCPUs (Intel Xeon)."]}